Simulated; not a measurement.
{"formula": "CrIrPt2", "space_group": "P4mm", "property": "magnetic ground state among collinear orders", "method": {"name": "r²SCAN", "program": "dft", "known_error": "On metals of V to Ni other than oxides and halides in our tests, it told rightly whether a magnet has a net moment or is an antiferromagnet in 82 of 96, made strong magnets' net moments 14% too large on average, and gave moments to 13 of 22 that have no magnetic order. Its competing phases and elements may have used any of our builds. Put on one zero, their energies agreed within 0.13 meV per atom in nine of ten, but about one magnetic run in fifty ended in another state."}, "notes": ["The moments are spins alone, and a site's is that within a sphere whose radius is about 0.4 of its atom's shortest bond.", "The values with spin–orbit coupling rest on a further run, with no atom moved and the spins started along c. All the others leave it out.", "r²SCAN puts the magnetic metals Cr, Fe and Co too low in energy beside many of their compounds, so one that has been made can seem unstable, most of all where that element is among its competing phases.", "Plain r²SCAN's moments in the antiferromagnetic metals that we tested were about right where the measured ones are large, but 1 to 2 μB too high where those are about 2 μB or less. Plain r²SCAN also gives moments, small or large, to many metals that have no magnetic order."], "caution": "Some of these results are doubtful; see the notes after them.", "values": {"magnetic_order": "antiferromagnetic", "kind_of_order_is_decided_in_this_method": true, "net_moment_μB_per_formula_unit": 0.0, "site_moments_μB": {"Cr": [2.57, -2.57]}, "with_spin_orbit": {"sizes_of_spin_moments_μB": {"Cr": 2.55}}, "without_it_on_the_same_k_points": {"sizes_of_spin_moments_μB": {"Cr": 2.56}}, "list_of_orders": [{"order": "the ground state's order (spins opposed in all of the Cr–Cr pairs at 2.74 Å and all at 7.72 Å)", "energy_meV_per_magnetic_atom": -278}, {"order": "spins opposed in all of the Cr–Cr pairs at 2.74 Å and half at 7.72 Å", "energy_meV_per_magnetic_atom": -265}, {"order": "spins opposed in all of the Cr–Cr pairs at 2.74 Å and none at 7.72 Å", "energy_meV_per_magnetic_atom": -239}, {"order": "spins opposed in 3/4 of the Cr–Cr pairs at 2.74 Å and none at 7.72 Å", "energy_meV_per_magnetic_atom": -196}, {"order": "parallel spins", "energy_meV_per_magnetic_atom": 0}]}, "structure": {"cell": {"a": 2.719, "c": 7.795}, "sites": [["Cr", "1a", 0, 0, 0], ["Ir", "1b", 0.5, 0.5, 0.2304], ["Pt", "1a", 0, 0, 0.4893], ["Pt", "1b", 0.5, 0.5, 0.7611]], "relaxed_in": "r²SCAN", "starting_structure": "a calculated one from the Alexandria database"}, "ground_state": {"method": "r²SCAN", "program": "dft", "energy_above_hull_meV_per_atom": 77}, "notes_on_the_results": {"notes": ["By their coarse meshes of k-points, the list's energies can be several meV off.", "Spins are opposed in all of the Cr–Cr pairs at 2.72 Å and in none at 3.84 Å. The spins form alternating (111) layers, 1.9 Å apart.", "This is the lowest state found from 12 collinear starts. The list's distances and energies, per Cr, are from rougher runs with fewer k-points, on the structure relaxed from parallel spins. With the two compared states relaxed and with the full k-points, this state lies 299 meV per Cr below parallel spins. The list leaves out further states, from −141 up."]}}